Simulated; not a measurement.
{"formula": "Fe5Si", "space_group": "P4/mmm", "property": "relaxed structure and formation energy", "method": {"name": "r²SCAN", "program": "dft", "known_error": "On magnetic metals in our tests, it missed measured formation enthalpies by 0.08 eV per atom and volumes by 2% on average. Its competing phases and elements may have used any of our builds. Put on one zero, their energies agreed within 0.13 meV per atom in nine of ten, but about one magnetic run in fifty ended in another state."}, "notes": ["A learned potential took the relaxation's first steps, and DFT finished it. No distortion of lower symmetry was looked for, except any that an order of spins or orbitals brings, so the crystal may be unstable against one.", "The hull is built from a list of measured and predicted phases of these elements, in the same method. Most of those were relaxed by a learned potential and then loosely by DFT, which in a few left the potential's cell as it was.", "In our tests the cohesive energies of 22 transition metals missed by 0.4 eV per atom on average, and a compound carries its elements' errors in proportion.", "The states at the Fermi level are averaged over about 0.1 eV.", "A label such as Fe1 counts that element's sites, in the structure's order.", "The formation energy is relative to ferromagnetic bcc Fe and diamond Si.", "r²SCAN puts the magnetic metals Cr, Fe and Co too low in energy beside many of their compounds, so one that has been made can seem unstable, most of all where that element is among its competing phases. In our tests, the formation energies of CoSb, Co₂P, Zr₂Co, HfCo₂, FeGe, FeSi and Cr₃Si lay about 0.1 to 0.2 eV per atom above measured ones, but those of Pt's alloys with Cr or Fe (CrPt₃, FePt, FePt₃ and Fe₃Pt) lay about as far below.", "r²SCAN can give a metal moments that are too large, or that the real one lacks, and can choose the wrong order."], "caution": "Some of these results are doubtful; see the notes after them.", "values": {"formation_energy_eV_per_atom": -0.102, "energy_above_hull_meV_per_atom": 55, "cohesive_energy_eV_per_atom": 4.77, "band_gap_eV": 0.0, "states_at_fermi_level_per_eV_per_atom": 0.48, "unenhanced_sommerfeld_coefficient_mJ_per_K2_per_mol_of_atoms": 1.13, "density_g_per_cm3": 7.37, "volume_Å3_per_atom": 11.53, "magnetic_order": "ferromagnetic", "kind_of_order_is_decided_in_this_method": false, "net_moment_μB_per_formula_unit": 12.3, "dimensions_of_bonding": 3, "is_polar": false, "nearest_neighbours_Å": {"Fe–Si": 2.43, "Fe–Fe": 2.48}, "neighbours": {"Fe1": "14 Fe (8 at 2.50, 2 at 2.73 and 4 at 2.95 Å)", "Fe2": "4 Si at 2.43 Å and 6 Fe (4 at 2.48, 1 at 2.49 and 1 at 2.73 Å)", "Fe3": "9 Fe (4 at 2.48, 4 at 2.50 and 1 at 2.76 Å) and 1 Si at 2.59 Å", "Si": "10 Fe (8 at 2.43 and 2 at 2.59 Å)"}, "shortest_distances_of_other_pairs_Å": {"Si–Si": 2.95}, "lowest_mixture_of_other_formulas": [{"formula": "Fe13Si2", "space_group": "C2/m", "share_of_atoms": 0.714, "formation_energy_eV_per_atom": -0.133, "structure_is_by_analogy": true}, {"formula": "Fe3Si", "space_group": "Pm-3n", "share_of_atoms": 0.286, "formation_energy_eV_per_atom": -0.217, "structure_is_from": "our own calculations"}], "energy_above_that_mixture_meV_per_atom": 55}, "structure": {"cell": {"a": 2.952, "c": 7.942}, "sites": [["Fe", "1a", 0, 0, 0], ["Fe", "2g", 0, 0, 0.3433], ["Fe", "2h", 0.5, 0.5, 0.1739], ["Si", "1d", 0.5, 0.5, 0.5]], "relaxed_in": "r²SCAN", "before_relaxation": {"source": "a calculated one from the Alexandria database", "space_group": "P4/mmm", "cell": {"a": 2.83, "c": 8.378}, "sites": [["Fe", "1a", 0, 0, 0], ["Fe", "2g", 0, 0, 0.3404], ["Fe", "2h", 0.5, 0.5, 0.1715], ["Si", "1d", 0.5, 0.5, 0.5]]}}, "notes_on_the_results": {"notes": ["Another structure of this formula, one from Alexandria in space group P-3m1, lies 54 meV per atom below the crystal. That structure has a formation energy of −0.156 eV per atom and 11.4 Å³ per atom, and is listed with 6 atoms in its primitive cell. On its own mesh of k-points, that structure's gap is zero in r²SCAN.", "The Fe₃Si in the mixture lies 15 meV per atom below a measured form, which is in space group Fm-3m (COD 9015475).", "The magnetic order is undecided, since the lowest states are too close to rank with confidence."]}, "run_times": {"relaxation_and_ground_state": ["The learned potential PET-OMat, first guess at the structure, which DFT may not use (6 atoms): 7 s on 4 vCPUs (Intel Xeon).", "r²SCAN single point, 32 runs: from 5 s (6 atoms, 128 k-points, spin-polarised) to 25 s (12 atoms, 288 k-points, spin-polarised, light settings) on 4 vCPUs (AMD EPYC), summing to 7.4 min.", "r²SCAN single point, 5 runs (12 atoms, spin-polarised): from 7 s (288 k-points, light settings) to 9 s (648 k-points) on 16 vCPUs, summing to 39 s.", "r²SCAN relaxation, 5 runs (spin-polarised): from 10 s (6 atoms, 588 k-points, 7 steps) to 19 s (12 atoms, 280 k-points, 8 steps) on 16 vCPUs (AMD EPYC), summing to 73 s.", "r²SCAN single point, 2 runs (6 atoms, 384 k-points, spin-polarised, light settings): 22 to 85 s each on 4 vCPUs (AMD EPYC).", "r²SCAN single point with band energies (6 atoms, 1,296 k-points, bands at 286 k-points, spin-polarised): 11 s on 16 vCPUs (AMD EPYC).", "Together these used 70 vCPU-minutes."]}}